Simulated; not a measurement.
{"material": "amorphous Al₁O₁.₂₉N₀.₁₄ on SiGe", "family": "amorphous insulators on silicon, germanium and other cubic channels", "design": {"channel": "SiGe", "host": "Al", "guest": null, "share": 0.1, "nitrogen": 0.1}, "what": "one periodic stack of amorphous Al₁O₁.₂₉N₀.₁₄ and SiGe(001), with two interfaces", "formula": "Al60Ge44N10O91Si44", "method": "A stack is periodic, with two abrupt interfaces on SiGe(001), and has no native oxide, interlayer, hydrogen or fixed charge. The insulator has just enough extra anions to take the electrons of the faces' cut bonds. The channel is an unstrained, ordered cell of eight atoms, and not a random alloy. The insulator was melted and quenched between the faces by the learned potential PET-MAD, with every mass set to 25 u, under restraints that keep the channel whole, its back bonds free of anions, the anions apart and the film unpolarised. Then r²SCAN relaxed it for up to about eight steps at one k-point, with the channel's inner planes held, and lined up the two sides by the potentials at their atoms. The insulator's edges are medians over 6 cells of the glass alone, which PET-MAD quenched and r²SCAN relaxed. They are from PBE0 with 1/ε∞ of exact exchange, in one snapshot of PET-MAD's zero-point and 300 K vibrations. The channel's edges are HSE06's at r²SCAN's lattice, with the valence edge raised as spin–orbit coupling raises r²SCAN's. The code is our DFT code, but for the channel's lattice and spin–orbit shift and the glass's ε∞, which are VASP's.", "check_against_measurements": {"summary": "This method failed its check, against internal photoemission from one group on 12 channels and photoemission from seven groups on silicon. Between channels, a change in the insulator's conduction edge over the channel's valence edge was 0.68 eV off (root mean square), where 0.5 was allowed and predicting no change gives 0.70. A change of insulator was 0.69 eV off for electrons, against 0.64, and 0.87 for holes, against 0.92. Without silica, both were about twice as far off as predicting no change. Against internal photoemission, the conduction edges of insulators other than silica lay 0.5 eV too low on silicon, on average, and 0.5 eV too high on germanium. Barriers for holes were 0.7 eV too high on average, and Al₂O₃'s and HfO₂'s on silicon 0.9 to 2.3 eV too high. Nine of the alloy channels weren't compared, SiGe among them. The channel's gap, which the barrier for electrons subtracts, is unchecked, as are the density, the permittivity and the bonds.", "properties": {}}, "caveats": ["The potential feels no long-range field, and it sets where the ions near the interface end up, and so the interface's dipole. Melting eight pairs again in r²SCAN moved their mean barriers by up to 0.7 eV, and the standard errors leave that out.", "A stack has a gap if r²SCAN gives it over 0.3 eV at its one k-point. The others are averaged in, and the mean is unsound if they are the majority.", "By our own rule, a cell is partly crystallised if its cations' strongest Bragg peak is over half a perfect crystal's. Glassy ones have 0.15 to 0.4 of it, and some lie between.", "The hybrid's gaps of these glasses can miss those of real films by about 2 eV either way. Silica's is 9.9 eV against a measured 8.9 (Afanas'ev and Stesmans, 2000)."], "this_stack": {"electron_barrier_ev": 1.575, "hole_barrier_ev": 4.022, "r2scan_gap_at_one_k_point_ev": 0.934}, "mean_of_all_stacks": {"electron_barrier_ev": 2.255, "hole_barrier_ev": 3.343, "percent_with_a_gap": 80.0}, "partly_crystallised": false, "strongest_bragg_peak_of_the_cations": 0.219, "mean_atom_of_the_channel_faces": {"bonds_to_insulator_anions": 2.0, "bonds_to_insulator_cations": 0.0, "bonds_along_the_face": 0.0, "share_with_under_four_bonds": 0.062}, "largest_force_left_ev_angstrom": 0.062, "quench_ps": 13.8, "structure_from_learned_potential": {"lattice_angstrom": [[11.106, 0.0, 0.0], [0.0, 11.106, 0.0], [0.0, 0.0, 30.922]], "sites_fractional": [["Si", 0.994, 0.0101, 0.4509], ["Ge", 0.2349, 0.2273, 0.4429], ["Si", 0.0176, 0.5454, 0.4532], ["Ge", 0.2235, 0.7286, 0.4382], ["Si", 0.5342, 0.0397, 0.4454], ["Ge", 0.7549, 0.245, 0.4471], ["Si", 0.5202, 0.5152, 0.461], ["Ge", 0.776, 0.7793, 0.4394], ["Si", 0.1147, 0.3853, 0.4096], ["Ge", 0.3837, 0.1249, 0.3995], ["Si", 0.1202, 0.8907, 0.4045], ["Ge", 0.3876, 0.6151, 0.4077], ["Si", 0.623, 0.3845, 0.4095], ["Ge", 0.8846, 0.1286, 0.4012], ["Si", 0.6209, 0.8863, 0.402], ["Ge", 0.8875, 0.6281, 0.4004], ["Si", 0.0073, 0.2578, 0.36], ["Ge", 0.2501, 0.0015, 0.3578], ["Si", 0.0089, 0.7574, 0.3582], ["Ge", 0.2458, 0.4996, 0.3618], ["Si", 0.5079, 0.2589, 0.3599], ["Ge", 0.7512, 0.0045, 0.358], ["Si", 0.5029, 0.7495, 0.3608], ["Ge", 0.7468, 0.5022, 0.3606], ["Si", 0.1223, 0.125, 0.3143], ["Ge", 0.3778, 0.375, 0.3143], ["Si", 0.1223, 0.625, 0.3143], ["Ge", 0.3778, 0.875, 0.3143], ["Si", 0.6223, 0.125, 0.3143], ["Ge", 0.8778, 0.375, 0.3143], ["Si", 0.6223, 0.625, 0.3143], ["Ge", 0.8778, 0.875, 0.3143], ["Si", 0.0027, 0.0, 0.2694], ["Ge", 0.2472, 0.25, 0.2694], ["Si", 0.0027, 0.5, 0.2694], ["Ge", 0.2472, 0.75, 0.2694], ["Si", 0.5027, 0.0, 0.2694], ["Ge", 0.7472, 0.25, 0.2694], ["Si", 0.5027, 0.5, 0.2694], ["Ge", 0.7472, 0.75, 0.2694], ["Si", 0.1223, 0.375, 0.2245], ["Ge", 0.3778, 0.125, 0.2245], ["Si", 0.1223, 0.875, 0.2245], ["Ge", 0.3778, 0.625, 0.2245], ["Si", 0.6223, 0.375, 0.2245], ["Ge", 0.8778, 0.125, 0.2245], ["Si", 0.6223, 0.875, 0.2245], ["Ge", 0.8778, 0.625, 0.2245], ["Si", 0.0027, 0.25, 0.1796], ["Ge", 0.2472, 0.0, 0.1796], ["Si", 0.0027, 0.75, 0.1796], ["Ge", 0.2472, 0.5, 0.1796], ["Si", 0.5027, 0.25, 0.1796], ["Ge", 0.7472, 0.0, 0.1796], ["Si", 0.5027, 0.75, 0.1796], ["Ge", 0.7472, 0.5, 0.1796], ["Si", 0.1223, 0.125, 0.1347], ["Ge", 0.3778, 0.375, 0.1347], ["Si", 0.1223, 0.625, 0.1347], ["Ge", 0.3778, 0.875, 0.1347], ["Si", 0.6223, 0.125, 0.1347], ["Ge", 0.8778, 0.375, 0.1347], ["Si", 0.6223, 0.625, 0.1347], ["Ge", 0.8778, 0.875, 0.1347], ["Si", 0.0039, 0.9993, 0.0897], ["Ge", 0.2459, 0.2556, 0.0908], ["Si", 0.0058, 0.4974, 0.0892], ["Ge", 0.2555, 0.7474, 0.0869], ["Si", 0.5042, 0.9946, 0.0898], ["Ge", 0.7497, 0.2503, 0.0885], ["Si", 0.5044, 0.4958, 0.0897], ["Ge", 0.7483, 0.7495, 0.0891], ["Si", 0.1314, 0.3819, 0.0427], ["Ge", 0.375, 0.1252, 0.051], ["Si", 0.1295, 0.8831, 0.0445], ["Ge", 0.3869, 0.612, 0.0411], ["Si", 0.6216, 0.3735, 0.0431], ["Ge", 0.887, 0.1291, 0.0443], ["Si", 0.6223, 0.8687, 0.0424], ["Ge", 0.8853, 0.6276, 0.0459], ["Si", 0.0264, 0.2418, 0.0011], ["Ge", 0.2393, 0.0299, 0.9986], ["Si", 0.0225, 0.7435, 0.0037], ["Ge", 0.231, 0.526, 0.9892], ["Si", 0.5109, 0.2247, 0.0057], ["Ge", 0.7307, 0.0233, 0.0014], ["Si", 0.5292, 0.7196, 0.9974], ["Ge", 0.7416, 0.5169, 0.0001], ["O", 0.2379, 0.6097, 0.6721], ["O", 0.1771, 0.0664, 0.7155], ["O", 0.9087, 0.1932, 0.9001], ["Al", 0.697, 0.3567, 0.8074], ["Al", 0.0755, 0.9842, 0.8466], ["O", 0.5415, 0.9024, 0.9011], ["O", 0.5639, 0.7349, 0.6511], ["O", 0.8012, 0.9654, 0.7807], ["Al", 0.0656, 0.1488, 0.5232], ["O", 0.9604, 0.2045, 0.6533], ["Al", 0.2553, 0.7475, 0.7104], ["Al", 0.6395, 0.2801, 0.63], ["O", 0.7298, 0.1526, 0.6131], ["O", 0.7642, 0.5534, 0.6458], ["Al", 0.8561, 0.4423, 0.6816], ["N", 0.0974, 0.941, 0.6341], ["Al", 0.0879, 0.3076, 0.6655], ["Al", 0.7729, 0.9495, 0.7234], ["O", 0.8586, 0.659, 0.8917], ["Al", 0.8582, 0.0448, 0.9004], ["O", 0.7514, 0.3253, 0.6661], ["O", 0.8026, 0.7857, 0.6998], ["O", 0.9306, 0.802, 0.5558], ["Al", 0.2929, 0.5051, 0.7136], ["O", 0.2385, 0.4988, 0.7677], ["O", 0.9033, 0.5712, 0.7151], ["O", 0.9431, 0.3246, 0.9712], ["O", 0.424, 0.5661, 0.5961], ["Al", 0.3496, 0.1805, 0.5369], ["Al", 0.2186, 0.1928, 0.843], ["O", 0.9251, 0.5496, 0.5751], ["O", 0.3487, 0.8584, 0.6822], ["O", 0.1101, 0.1357, 0.4652], ["N", 0.9474, 0.9211, 0.8791], ["O", 0.4899, 0.5415, 0.7952], ["Al", 0.7179, 0.6114, 0.915], ["Al", 0.5811, 0.1809, 0.7432], ["Al", 0.9653, 0.7788, 0.9082], ["O", 0.4872, 0.2349, 0.6435], ["Al", 0.4536, 0.0916, 0.6183], ["O", 0.3592, 0.9581, 0.7715], ["N", 0.3315, 0.0073, 0.9508], ["Al", 0.5121, 0.8712, 0.6777], ["Al", 0.5529, 0.9524, 0.5352], ["O", 0.8065, 0.4698, 0.7892], ["Al", 0.3391, 0.6164, 0.7928], ["O", 0.7197, 0.5955, 0.5522], ["O", 0.8448, 0.2893, 0.4917], ["O", 0.0016, 0.4411, 0.6533], ["O", 0.4355, 0.7633, 0.9619], ["N", 0.5302, 0.7903, 0.5502], ["O", 0.0643, 0.1433, 0.8424], ["O", 0.8298, 0.9193, 0.6274], ["O", 0.4466, 0.4029, 0.8919], ["Al", 0.8721, 0.6555, 0.536], ["N", 0.7137, 0.9765, 0.5444], ["Al", 0.8952, 0.34, 0.7736], ["O", 0.3048, 0.0471, 0.6242], ["O", 0.4317, 0.2663, 0.9644], ["O", 0.8945, 0.7224, 0.7822], ["Al", 0.7383, 0.0886, 0.81], ["O", 0.5892, 0.6387, 0.881], ["Al", 0.8485, 0.3331, 0.9253], ["O", 0.9333, 0.4107, 0.879], ["O", 0.3617, 0.656, 0.736], ["Al", 0.9562, 0.7175, 0.6974], ["O", 0.4696, 0.094, 0.5612], ["Al", 0.1874, 0.3584, 0.5744], ["Al", 0.2597, 0.8979, 0.6352], ["Al", 0.7137, 0.993, 0.6026], ["O", 0.9137, 0.3178, 0.7192], ["N", 0.1223, 0.6432, 0.4684], ["Al", 0.3937, 0.8742, 0.9259], ["Al", 0.4982, 0.5165, 0.854], ["N", 0.0921, 0.7908, 0.7215], ["O", 0.7794, 0.4876, 0.9439], ["O", 0.0735, 0.3243, 0.5337], ["Al", 0.8487, 0.1793, 0.6949], ["O", 0.2345, 0.3523, 0.6902], ["Al", 0.6226, 0.0403, 0.907], ["Al", 0.0249, 0.5608, 0.6174], ["O", 0.4396, 0.4382, 0.7052], ["O", 0.6008, 0.1161, 0.9894], ["O", 0.7003, 0.2778, 0.9266], ["Al", 0.8644, 0.8541, 0.8176], ["Al", 0.1391, 0.4464, 0.8068], ["Al", 0.3895, 0.2908, 0.6889], ["O", 0.6464, 0.646, 0.9721], ["Al", 0.7571, 0.4865, 0.592], ["O", 0.8442, 0.3477, 0.5776], ["O", 0.6285, 0.4049, 0.8539], ["O", 0.9512, 0.8003, 0.9633], ["O", 0.4268, 0.1649, 0.7215], ["Al", 0.9631, 0.8512, 0.6118], ["O", 0.3403, 0.5843, 0.8509], ["Al", 0.8488, 0.9135, 0.5197], ["Al", 0.5149, 0.9347, 0.7763], ["O", 0.161, 0.2569, 0.6177], ["Al", 0.9222, 0.3851, 0.5274], ["O", 0.8774, 0.9001, 0.4573], ["O", 0.5567, 0.9773, 0.6352], ["Al", 0.379, 0.1503, 0.9287], ["Al", 0.142, 0.095, 0.6047], ["Al", 0.9782, 0.5631, 0.8689], ["Al", 0.2466, 0.6488, 0.8935], ["Al", 0.5507, 0.4785, 0.7464], ["Al", 0.3145, 0.8711, 0.8265], ["Al", 0.8815, 0.2071, 0.6027], ["O", 0.0276, 0.3405, 0.8002], ["O", 0.1697, 0.5152, 0.5936], ["O", 0.9743, 0.0209, 0.5051], ["O", 0.128, 0.6525, 0.9896], ["O", 0.4795, 0.8318, 0.8195], ["Al", 0.6307, 0.6958, 0.5202], ["Al", 0.5732, 0.3059, 0.8976], ["Al", 0.2811, 0.6089, 0.6175], ["O", 0.7258, 0.8087, 0.8385], ["Al", 0.0723, 0.7404, 0.7856], ["O", 0.602, 0.6342, 0.4685], ["Al", 0.9555, 0.2608, 0.8493], ["O", 0.3326, 0.2458, 0.487], ["Al", 0.067, 0.9658, 0.6993], ["O", 0.6637, 0.5939, 0.7293], ["O", 0.2073, 0.1159, 0.5499], ["O", 0.1236, 0.1434, 0.9825], ["Al", 0.5874, 0.7936, 0.86], ["O", 0.7282, 0.0523, 0.8648], ["O", 0.5139, 0.1515, 0.8965], ["O", 0.7756, 0.7532, 0.4996], ["O", 0.752, 0.0063, 0.9429], ["N", 0.6136, 0.3329, 0.758], ["O", 0.9929, 0.7051, 0.6398], ["O", 0.0835, 0.6751, 0.8923], ["O", 0.0306, 0.8834, 0.8053], ["O", 0.2032, 0.373, 0.8501], ["O", 0.5873, 0.0763, 0.7879], ["O", 0.2789, 0.1996, 0.7921], ["N", 0.8148, 0.2357, 0.8104], ["Al", 0.2951, 0.0953, 0.752], ["O", 0.2339, 0.9964, 0.8468], ["O", 0.6104, 0.3984, 0.5919], ["O", 0.0541, 0.582, 0.8169], ["Al", 0.4783, 0.7233, 0.5981], ["O", 0.3109, 0.7971, 0.8858], ["O", 0.9265, 0.5265, 0.4964], ["Al", 0.6956, 0.6706, 0.6787], ["O", 0.5919, 0.8967, 0.7261], ["O", 0.9935, 0.1266, 0.5757], ["Al", 0.8075, 0.6049, 0.7606], ["O", 0.4745, 0.9764, 0.4867], ["O", 0.2355, 0.7479, 0.7997], ["O", 0.6354, 0.1374, 0.4606], ["O", 0.9155, 0.0221, 0.7066], ["Al", 0.2895, 0.3867, 0.8977], ["O", 0.3166, 0.7646, 0.6073], ["O", 0.274, 0.2231, 0.8975], ["O", 0.7091, 0.1105, 0.7131], ["N", 0.2503, 0.5153, 0.9318], ["O", 0.4866, 0.4687, 0.5091], ["Al", 0.4711, 0.4373, 0.5643], ["O", 0.3466, 0.331, 0.5662]]}, "structure_after_r2scan": {"lattice_angstrom": [[11.106, 0.0, 0.0], [0.0, 11.106, 0.0], [0.0, 0.0, 30.922]], "sites_fractional": [["Si", 0.9924, 0.0043, 0.4506], ["Ge", 0.2315, 0.2231, 0.4427], ["Si", 0.0156, 0.5402, 0.4535], ["Ge", 0.218, 0.7218, 0.4391], ["Si", 0.5302, 0.0333, 0.4449], ["Ge", 0.7496, 0.2375, 0.4464], ["Si", 0.5172, 0.5105, 0.4598], ["Ge", 0.7744, 0.775, 0.4385], ["Si", 0.113, 0.3811, 0.4104], ["Ge", 0.3803, 0.1225, 0.3996], ["Si", 0.1197, 0.8847, 0.4051], ["Ge", 0.3841, 0.6137, 0.4082], ["Si", 0.6217, 0.3798, 0.4098], ["Ge", 0.8829, 0.1249, 0.4013], ["Si", 0.6192, 0.8813, 0.4021], ["Ge", 0.8853, 0.6237, 0.4007], ["Si", 0.0054, 0.2551, 0.3597], ["Ge", 0.2476, 0.998, 0.3577], ["Si", 0.0061, 0.7543, 0.358], ["Ge", 0.2432, 0.4971, 0.3617], ["Si", 0.5053, 0.2562, 0.3598], ["Ge", 0.7494, 0.0011, 0.3578], ["Si", 0.5003, 0.747, 0.3604], ["Ge", 0.7441, 0.499, 0.3602], ["Si", 0.1223, 0.125, 0.3143], ["Ge", 0.3778, 0.375, 0.3143], ["Si", 0.1223, 0.625, 0.3143], ["Ge", 0.3778, 0.875, 0.3143], ["Si", 0.6223, 0.125, 0.3143], ["Ge", 0.8778, 0.375, 0.3143], ["Si", 0.6223, 0.625, 0.3143], ["Ge", 0.8778, 0.875, 0.3143], ["Si", 0.0027, 0.0, 0.2694], ["Ge", 0.2472, 0.25, 0.2694], ["Si", 0.0027, 0.5, 0.2694], ["Ge", 0.2472, 0.75, 0.2694], ["Si", 0.5027, 0.0, 0.2694], ["Ge", 0.7472, 0.25, 0.2694], ["Si", 0.5027, 0.5, 0.2694], ["Ge", 0.7472, 0.75, 0.2694], ["Si", 0.1223, 0.375, 0.2245], ["Ge", 0.3778, 0.125, 0.2245], ["Si", 0.1223, 0.875, 0.2245], ["Ge", 0.3778, 0.625, 0.2245], ["Si", 0.6223, 0.375, 0.2245], ["Ge", 0.8778, 0.125, 0.2245], ["Si", 0.6223, 0.875, 0.2245], ["Ge", 0.8778, 0.625, 0.2245], ["Si", 0.0027, 0.25, 0.1796], ["Ge", 0.2472, 0.0, 0.1796], ["Si", 0.0027, 0.75, 0.1796], ["Ge", 0.2472, 0.5, 0.1796], ["Si", 0.5027, 0.25, 0.1796], ["Ge", 0.7472, 0.0, 0.1796], ["Si", 0.5027, 0.75, 0.1796], ["Ge", 0.7472, 0.5, 0.1796], ["Si", 0.1223, 0.125, 0.1347], ["Ge", 0.3778, 0.375, 0.1347], ["Si", 0.1223, 0.625, 0.1347], ["Ge", 0.3778, 0.875, 0.1347], ["Si", 0.6223, 0.125, 0.1347], ["Ge", 0.8778, 0.375, 0.1347], ["Si", 0.6223, 0.625, 0.1347], ["Ge", 0.8778, 0.875, 0.1347], ["Si", 0.0013, 0.0001, 0.0899], ["Ge", 0.2438, 0.2567, 0.0914], ["Si", 0.0036, 0.4982, 0.0895], ["Ge", 0.2539, 0.7475, 0.0873], ["Si", 0.5017, 0.9956, 0.0901], ["Ge", 0.7486, 0.2501, 0.0885], ["Si", 0.5019, 0.4965, 0.09], ["Ge", 0.7467, 0.7498, 0.0894], ["Si", 0.1259, 0.3795, 0.0431], ["Ge", 0.3701, 0.1244, 0.0514], ["Si", 0.1254, 0.8811, 0.0451], ["Ge", 0.3815, 0.6098, 0.0415], ["Si", 0.617, 0.3724, 0.0432], ["Ge", 0.8817, 0.1257, 0.0434], ["Si", 0.6178, 0.8669, 0.0427], ["Ge", 0.8822, 0.6272, 0.0458], ["Si", 0.022, 0.2384, 0.0016], ["Ge", 0.2344, 0.0259, 0.9999], ["Si", 0.0203, 0.741, 0.0041], ["Ge", 0.2248, 0.5211, 0.9903], ["Si", 0.5046, 0.2247, 0.006], ["Ge", 0.7227, 0.0202, 0.0019], ["Si", 0.5232, 0.7182, 0.9983], ["Ge", 0.7378, 0.5158, 0.0015], ["O", 0.2299, 0.599, 0.6713], ["O", 0.166, 0.0576, 0.7159], ["O", 0.8912, 0.1866, 0.9003], ["Al", 0.6841, 0.344, 0.8067], ["Al", 0.0632, 0.9753, 0.8467], ["O", 0.5283, 0.8906, 0.8996], ["O", 0.5558, 0.7237, 0.6505], ["O", 0.7916, 0.9549, 0.7804], ["Al", 0.0634, 0.139, 0.523], ["O", 0.9536, 0.1945, 0.6529], ["Al", 0.245, 0.7363, 0.7098], ["Al", 0.6337, 0.2694, 0.6287], ["O", 0.7253, 0.1411, 0.6127], ["O", 0.7559, 0.5419, 0.6455], ["Al", 0.8481, 0.4309, 0.6813], ["N", 0.0913, 0.931, 0.634], ["Al", 0.0813, 0.297, 0.665], ["Al", 0.7638, 0.9393, 0.7231], ["O", 0.8477, 0.653, 0.8918], ["Al", 0.8449, 0.037, 0.9006], ["O", 0.744, 0.3134, 0.6655], ["O", 0.7925, 0.7747, 0.6997], ["O", 0.9293, 0.7917, 0.5552], ["Al", 0.2826, 0.4944, 0.7135], ["O", 0.2268, 0.4866, 0.7676], ["O", 0.8932, 0.5605, 0.715], ["O", 0.9404, 0.3184, 0.9701], ["O", 0.4185, 0.5563, 0.595], ["Al", 0.3464, 0.1702, 0.5369], ["Al", 0.2061, 0.1868, 0.8435], ["O", 0.9178, 0.5418, 0.5761], ["O", 0.34, 0.8465, 0.6819], ["O", 0.1065, 0.1288, 0.4651], ["N", 0.9351, 0.9137, 0.8794], ["O", 0.4794, 0.5313, 0.7949], ["Al", 0.7081, 0.6051, 0.9161], ["Al", 0.5704, 0.1686, 0.7425], ["Al", 0.9559, 0.7716, 0.9084], ["O", 0.4817, 0.2243, 0.6436], ["Al", 0.4483, 0.0805, 0.6184], ["O", 0.3473, 0.9482, 0.7716], ["N", 0.3247, 0.9998, 0.9516], ["Al", 0.5039, 0.8596, 0.6772], ["Al", 0.5488, 0.9442, 0.5344], ["O", 0.7938, 0.458, 0.7886], ["Al", 0.3277, 0.6055, 0.7928], ["O", 0.7155, 0.5869, 0.5514], ["O", 0.8399, 0.277, 0.4917], ["O", 0.9947, 0.4307, 0.6537], ["O", 0.4286, 0.7572, 0.9625], ["N", 0.527, 0.7826, 0.5496], ["O", 0.0526, 0.1353, 0.844], ["O", 0.8243, 0.9058, 0.6267], ["O", 0.4353, 0.393, 0.8915], ["Al", 0.8697, 0.6454, 0.5355], ["N", 0.7098, 0.9658, 0.5437], ["Al", 0.8836, 0.3287, 0.7735], ["O", 0.2995, 0.0359, 0.6244], ["O", 0.4225, 0.2601, 0.9646], ["O", 0.8823, 0.7112, 0.7822], ["Al", 0.7268, 0.0769, 0.8095], ["O", 0.5795, 0.6272, 0.8814], ["Al", 0.8388, 0.3289, 0.9262], ["O", 0.9206, 0.4037, 0.879], ["O", 0.3495, 0.6445, 0.7361], ["Al", 0.946, 0.7069, 0.697], ["O", 0.4658, 0.0847, 0.5615], ["Al", 0.1834, 0.348, 0.5739], ["Al", 0.2532, 0.8868, 0.6345], ["Al", 0.7097, 0.9812, 0.602], ["O", 0.9028, 0.3064, 0.7192], ["N", 0.1185, 0.6375, 0.4704], ["Al", 0.382, 0.8649, 0.926], ["Al", 0.4874, 0.5054, 0.8537], ["N", 0.082, 0.7799, 0.7216], ["O", 0.7771, 0.4861, 0.9458], ["O", 0.0697, 0.3134, 0.5336], ["Al", 0.8389, 0.1691, 0.6938], ["O", 0.2258, 0.3411, 0.6903], ["Al", 0.6096, 0.0263, 0.9056], ["Al", 0.0194, 0.5501, 0.6177], ["O", 0.4293, 0.4289, 0.7046], ["O", 0.5948, 0.1154, 0.992], ["O", 0.6879, 0.2816, 0.9293], ["Al", 0.8523, 0.8429, 0.8174], ["Al", 0.1264, 0.4366, 0.8069], ["Al", 0.3813, 0.2808, 0.6885], ["O", 0.6401, 0.6431, 0.9731], ["Al", 0.7535, 0.4778, 0.591], ["O", 0.8406, 0.3378, 0.5769], ["O", 0.617, 0.393, 0.8534], ["O", 0.948, 0.7954, 0.9635], ["O", 0.4153, 0.154, 0.7212], ["Al", 0.9583, 0.8398, 0.611], ["O", 0.3297, 0.5734, 0.8509], ["Al", 0.8459, 0.9034, 0.5189], ["Al", 0.5027, 0.9223, 0.7758], ["O", 0.1554, 0.247, 0.6175], ["Al", 0.9186, 0.3728, 0.5263], ["O", 0.872, 0.8976, 0.4571], ["O", 0.5506, 0.9656, 0.635], ["Al", 0.3702, 0.1432, 0.9293], ["Al", 0.1363, 0.0846, 0.6046], ["Al", 0.9666, 0.5558, 0.8689], ["Al", 0.2358, 0.6386, 0.8937], ["Al", 0.5402, 0.4677, 0.7459], ["Al", 0.3019, 0.86, 0.826], ["Al", 0.8766, 0.1969, 0.6018], ["O", 0.0151, 0.3303, 0.8006], ["O", 0.1636, 0.504, 0.5936], ["O", 0.9754, 0.0095, 0.5051], ["O", 0.1284, 0.6527, 0.9901], ["O", 0.4664, 0.8178, 0.8187], ["Al", 0.6287, 0.6887, 0.5196], ["Al", 0.5631, 0.2982, 0.8983], ["Al", 0.2758, 0.5983, 0.6167], ["O", 0.7128, 0.7997, 0.8382], ["Al", 0.0608, 0.7311, 0.7853], ["O", 0.5994, 0.629, 0.468], ["Al", 0.9416, 0.2524, 0.8498], ["O", 0.328, 0.2362, 0.4875], ["Al", 0.0579, 0.9564, 0.6987], ["O", 0.6535, 0.5826, 0.7287], ["O", 0.204, 0.1056, 0.5502], ["O", 0.121, 0.1408, 0.9835], ["Al", 0.5744, 0.7805, 0.8591], ["O", 0.7162, 0.0424, 0.8644], ["O", 0.506, 0.1429, 0.8973], ["O", 0.7751, 0.7453, 0.4991], ["O", 0.737, 0.9992, 0.9429], ["N", 0.5995, 0.3206, 0.7578], ["O", 0.9862, 0.6946, 0.6399], ["O", 0.0727, 0.6659, 0.8923], ["O", 0.0175, 0.8723, 0.806], ["O", 0.1898, 0.3642, 0.8508], ["O", 0.576, 0.0637, 0.7874], ["O", 0.2683, 0.1887, 0.793], ["N", 0.803, 0.2245, 0.8101], ["Al", 0.2842, 0.086, 0.7523], ["O", 0.2209, 0.9835, 0.8469], ["O", 0.6058, 0.3879, 0.5907], ["O", 0.0422, 0.5725, 0.8169], ["Al", 0.4723, 0.7136, 0.5969], ["O", 0.2999, 0.7861, 0.8863], ["O", 0.9246, 0.5167, 0.4969], ["Al", 0.6868, 0.6589, 0.6781], ["O", 0.5811, 0.8852, 0.726], ["O", 0.9892, 0.116, 0.5754], ["Al", 0.7966, 0.5935, 0.7603], ["O", 0.4697, 0.9712, 0.4864], ["O", 0.2234, 0.7364, 0.7999], ["O", 0.6304, 0.1315, 0.4608], ["O", 0.906, 0.012, 0.706], ["Al", 0.2785, 0.3783, 0.898], ["O", 0.31, 0.7541, 0.6065], ["O", 0.2648, 0.2142, 0.8976], ["O", 0.6999, 0.0993, 0.7129], ["N", 0.2408, 0.5067, 0.9326], ["O", 0.4839, 0.4623, 0.5081], ["Al", 0.467, 0.4281, 0.563], ["O", 0.3429, 0.3215, 0.5662]]}, "definitions": "The barrier for holes is the channel's valence edge less the insulator's, and that for electrons is the insulator's conduction edge less the channel's. By our own rule, the glass's valence edge passes over one filled level for every 20 anions, which in oxides usually puts it 0.2 to 0.7 eV under the highest, and with nitrogen can put it further. Its conduction edge passes over up to as many empty levels that are spread over fewer than ten atoms.", "run_times": ["r²SCAN and HSE06 on the channel's crystal in our DFT code (8 atoms): 40 s on 16 vCPUs (AMD EPYC).", "melt, quench and vibrations of the glass with PET-MAD, 6 runs (124 atoms): 1,336 to 3,092 s each on 4 vCPUs (AMD EPYC, Intel Xeon).", "r²SCAN relaxation of the glass in our DFT code, 6 runs (124 atoms): 96 to 401 s each on 16 vCPUs (AMD EPYC, Intel Xeon).", "levels of the glass in our DFT code, once with HSE06 and twice with dielectric-dependent PBE0, 6 runs (124 atoms): 102 to 258 s each on 16 vCPUs (AMD EPYC, Intel Xeon).", "melt and quench of the insulator on the channel with PET-MAD, 10 runs (249 atoms): 451 to 1,046 s each on 16 vCPUs (AMD EPYC, Intel Xeon).", "r²SCAN relaxation of the stack in our DFT code, 10 runs (249 atoms): 116 to 423 s each on 16 vCPUs (AMD EPYC, Intel Xeon)."]}